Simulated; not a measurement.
{"formula": "BaAg2Si2", "space_group": "I4/mmm", "property": "relaxed structure and formation energy", "method": {"name": "r²SCAN", "program": "dft", "known_error": "On alloys and other crystals with few anions or none in our tests, it missed measured formation enthalpies by 0.05 eV per atom and volumes by 1.5% on average. Its competing phases and elements may have used any of our builds. Put on one zero, their energies agreed within 0.13 meV per atom in nine of ten, but about one magnetic run in fifty ended in another state."}, "notes": ["A learned potential took the relaxation's first steps, and DFT finished it. No distortion of lower symmetry was looked for, except any that an order of spins or orbitals brings, so the crystal may be unstable against one.", "The hull is built from a list of measured and predicted phases of these elements, in the same method. Most of those were relaxed by a learned potential and then loosely by DFT, which in a few left the potential's cell as it was.", "In our tests the cohesive energies of 22 transition metals missed by 0.4 eV per atom on average, and a compound carries its elements' errors in proportion.", "The states at the Fermi level are averaged over about 0.1 eV.", "The formation energy is relative to bcc Ba, fcc Ag and diamond Si.", "Our list of phases has no other structure of this formula, so none was compared."], "structure": {"cell": {"a": 4.577, "c": 10.391}, "sites": [["Ba", "2a", 0, 0, 0], ["Ag", "4d", 0, 0.5, 0.25], ["Si", "4e", 0, 0, 0.3859]], "relaxed_in": "r²SCAN", "before_relaxation": {"source": "a calculated one from the Open Quantum Materials Database", "space_group": "I4/mmm", "cell": {"a": 4.571, "c": 10.483}, "sites": [["Ba", "2a", 0, 0, 0], ["Ag", "4d", 0, 0.5, 0.25], ["Si", "4e", 0, 0, 0.3866]]}}, "values": {"formation_energy_eV_per_atom": -0.269, "energy_above_hull_meV_per_atom": 42, "cohesive_energy_eV_per_atom": 3.69, "band_gap_eV": 0.0, "states_at_fermi_level_per_eV_per_atom": 0.35, "unenhanced_sommerfeld_coefficient_mJ_per_K2_per_mol_of_atoms": 0.83, "density_g_per_cm3": 6.24, "volume_Å3_per_atom": 21.77, "magnetic_order": "none", "dimensions_of_bonding": 3, "is_polar": false, "nearest_neighbours_Å": {"Si–Si": 2.37, "Ag–Si": 2.69, "Ba–Si": 3.45}, "neighbours": {"Ba": "8 Si at 3.45 Å and 8 Ag at 3.46 Å [2 more Si at 4.01 Å]", "Ag": "4 Si at 2.69 Å, 4 Ag at 3.24 Å and 4 Ba at 3.46 Å", "Si": "1 Si at 2.37 Å, 4 Ag at 2.69 Å and 4 Ba at 3.45 Å [1 more Ba at 4.01 Å]"}, "lowest_mixture_of_other_formulas": [{"formula": "Ba2AgSi3", "space_group": "Fddd", "share_of_atoms": 0.6, "formation_energy_eV_per_atom": -0.518, "structure_is_from": "the Materials Project"}, {"formula": "Ag", "share_of_atoms": 0.3}, {"formula": "Si", "share_of_atoms": 0.1}], "energy_above_that_mixture_meV_per_atom": 42}, "notes_on_the_results": {"notes": ["The relaxed crystal is itself among the listed phases, one built by analogy with a form of BaAg₂Ge₂.", "No lower state came from starting with parallel spins."]}, "run_times": {"relaxation_and_ground_state": ["r²SCAN single point, 5 runs (5 atoms): from 7 s (75 k-points, spin-polarised) to 12 s (864 k-points) on 4 vCPUs (Intel Xeon), summing to 45 s.", "r²SCAN relaxation (5 atoms, 400 k-points, 4 steps): 12 s on 4 vCPUs (Intel Xeon).", "r²SCAN single point with band energies (5 atoms, 400 k-points, bands at 199 k-points): 19 s on 4 vCPUs (Intel Xeon).", "Together these used 5.1 vCPU-minutes."]}}